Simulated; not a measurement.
{"formula": "Fe2MoAl", "space_group": "Fm-3m", "property": "magnetic ground state among collinear orders", "method": {"name": "r²SCAN", "program": "dft", "known_error": "On metals of V to Ni other than oxides and halides in our tests, it told rightly whether a magnet has a net moment or is an antiferromagnet in 82 of 96, made strong magnets' net moments 14% too large on average, and gave moments to 13 of 22 that have no magnetic order. Its competing phases and elements may have used one too. Put on one zero, their energies agreed within 0.13 meV per atom in nine of ten, but about one magnetic run in fifty ended in another state."}, "notes": ["The moments are spins alone, and a site's is that within a sphere whose radius is about 0.4 of its atom's shortest bond.", "r²SCAN puts the magnetic metals Cr, Fe and Co too low in energy beside many of their compounds, so one that has been made can seem unstable, most of all where that element is among its competing phases.", "r²SCAN can give a metal moments that are too large, or that the real one lacks, and can choose the wrong order."], "caution": "Some of these results are doubtful; see the notes after them.", "values": {"magnetic_order": "antiferromagnetic", "kind_of_order_is_decided_in_this_method": true, "net_moment_μB_per_formula_unit": 0.0, "site_moments_μB": {"Fe": [2.23, -2.23]}, "list_of_orders": [{"order": "the ground state's order (spins opposed in 1/3 of the Fe–Fe pairs at 2.96 Å)", "energy_meV_per_magnetic_atom": -263}, {"order": "spins opposed in half of the Fe–Fe pairs at 2.96 Å", "energy_meV_per_magnetic_atom": -199}, {"order": "spins opposed in 2/3 of the Fe–Fe pairs at 2.96 Å (1.7 μB on Fe)", "energy_meV_per_magnetic_atom": -59}, {"order": "spins opposed in half of the Fe–Fe pairs at 2.96 Å (1.6 μB on Fe)", "energy_meV_per_magnetic_atom": -40}, {"order": "spins opposed in all of the Fe–Fe pairs at 2.96 Å (1.6 μB on Fe)", "energy_meV_per_magnetic_atom": -6.6}, {"order": "parallel spins", "energy_meV_per_magnetic_atom": 0}]}, "structure": {"cell": {"a": 5.921}, "sites": [["Fe", "8c", 0.25, 0.25, 0.25], ["Mo", "4a", 0, 0, 0], ["Al", "4b", 0.5, 0.5, 0.5]], "relaxed_in": "r²SCAN", "starting_structure": "a calculated one from the Materials Project"}, "ground_state": {"method": "r²SCAN", "program": "dft", "energy_above_hull_meV_per_atom": 99}, "notes_on_the_results": {"notes": ["By their coarse meshes of k-points, the list's energies can be several meV off.", "Spins are opposed in 1/3 of the Fe–Fe pairs at 2.96 Å and in 2/3 at 4.19 Å. The spins form alternating (100) layers, 3.0 Å apart.", "This is the lowest state found from 19 collinear starts. The list's distances and energies, per Fe, are from rougher runs with fewer k-points, on one structure close to the final one. With the two compared states relaxed and with the full k-points, this state lies 260 meV per Fe below parallel spins.", "In its magnetic order, a distortion strains the crystal by up to 1.0%, which is averaged out in the structure that is given."]}}